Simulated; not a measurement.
{"property": "binding of a point defect to a dislocation", "host": "ZnS", "host_structure": "zinc-blende", "dislocation": "30° Shockley partial", "burgers_vector": "1/6⟨112⟩, 2.20 Å long", "line": "⟨110⟩", "glide_plane": "{111}", "core": "Zn core", "form": "glide set, unreconstructed", "defect": "Zn vacancy", "series": ["Substitutes for Zn, and its vacancy, at the 30° Shockley partial (Zn core) in ZnS, by defect", "Zn vacancy at the dislocations of ZnS, by dislocation"], "definition": "The defect's energy in the perfect crystal less that at its best place found at the core, each over the same cell without it, so that a positive value means attraction. The defect is defined by the atoms added and removed, and may take any shape. The main value has the Fermi level at the middle of each method's own gap, and on each side the charge that HSE06 makes stable there, among those found. The cores' own bands keep their filling.", "cell": "A periodic cell of 576 atoms, 15.2 Å long along the line, has two straight dislocations of opposite sign, joined by a ribbon of intrinsic stacking fault. Each lies 18 Å from the nearest other, and the cell was strained to cancel its mean stress, except along the line. The two cores are chemically unlike, and can carry opposite charges, which shifts each one's electrostatic potential. One dislocation takes the defect.", "method": "Plane-wave PAW DFT in our DFT code, at 0 K, with no vibrations or spin–orbit coupling. Every run has a cutoff of 330 eV (the middle of its fade, and below the program's default for many elements) and Gaussian smearing of 0.01 eV. r²SCAN relaxed the structures, at its own lattice. The values in HSE06 and a dielectric-dependent r²SCAN hybrid (18.4% exact exchange, which is 1/ε∞ in r²SCAN) are single points on those. Each supercell's energy follows our DFT code's search for lower electronic states, magnetic ones included. The reference is a perfect supercell of 576 atoms with the same length along the line. Forces are under 0.02 eV/Å, at the k-point (¼, ¼, ¼). Charged cells have Kumagai and Oba's correction, with r²SCAN's static permittivity (a mean of 8.5), and the two cells are aligned by the potential at the atoms farthest from the cores. A charge counts only where our own test finds its carriers bound to the defect, and not spread through the cell or along a core. A carrier that only a hybrid's own relaxation would trap is missed.", "search": "At the core the learned potential PET-MAD made 56 relaxations, from unlike sites and from random leaps. At each charge of the main search another learned potential relaxed 34 starts. In 40 more in all, a neighbour had filled the vacancy. DFT relaxed 9 structures: the lowest of those and some sites picked for their strain or bonding, and at other charges its own lowest. The perfect crystal was searched likewise, with 13 in DFT. At the charge 0 in the perfect crystal, r²SCAN's lowest state is a triplet, but the energy in HSE06 is that of another structure (4 S at 1.79–2.30 Å from the defect's middle), which in r²SCAN has no net spin and lies 0.09 eV higher.", "known_errors": "This kind of calculation missed its small check against measurements. In Si, r²SCAN binds neutral O 44% and neutral B 90% more strongly than measured, and neutral Au 53% more weakly, though measurements average over sites. A weaker check of sites, mostly against images of nitride alloys, passed with 9 of 10: in eight cases in GaN, AlN and diamond (four from one experiment) r²SCAN puts the solute on the observed side of the core, as its size alone would, and in GaN it picks the dislocation that gathers more Al, but not the one that gathers more Mg. Binding energies in other hosts, and the charge levels, are unchecked. In 15 repeats, a cell with 1.8 times the atoms changed r²SCAN's binding by 0.025 eV (3%) on average, and by up to 0.08 eV (20%) for a charged dopant in GaAs. In 5, a longer line changed it by 0.016 eV (1%) on average. In 29 random cases, two searches from different seeds, one twice as wide and neither with exchanges of atoms, gave main values within 0.05 eV in 25. For a vacancy and an interstitial in SiC they differed by 0.6 and 0.7 eV (19 and 66%). In 6 cases the energy at some charge differed by over 0.1 eV, so the other charges and the levels are less sure. On 67 bindings in 14 semiconductors, r²SCAN in VASP differed by 0.024 eV (2%) on average, and at most by 0.18 eV (43%), for Cu in InP. That leaves out five in which VASP ended in another spin state, and those in which it gave no value. In 58 tests of r²SCAN, PBEsol and RPBE on small cells, these settings gave forces within 0.5% of those at 600 eV with the default cores.", "doubts": ["A charged defect's binding here includes the electrostatic potential of a charged line, which depends on the distance to the other core, and in a real crystal on its screening."], "charge": {"at_the_core": -2, "in_the_perfect_crystal": -2}, "binding_energy_eV": {"r²SCAN": 2.08, "HSE06": 2.2, "dielectric-dependent r²SCAN hybrid": 2.21}, "agreement": "All find attraction. They span 0.13 eV, or 6% of their mean size.", "by_charge": {"+2": {"r²SCAN at the core": "not calculated", "r²SCAN in the perfect crystal": "1 S at 2.11 Å from the defect's middle, 0.0 μB"}, "+1": {"r²SCAN at the core": "not calculated", "r²SCAN in the perfect crystal": "4 S at 2.28–2.30 Å from the defect's middle, 3.0 μB"}, "0": {"r²SCAN at the core": "changes the other dislocation's bonds, probably by passing carriers to it", "r²SCAN in the perfect crystal": "4 S at 2.29–2.30 Å from the defect's middle, 2.0 μB"}, "−1": {"r²SCAN at the core": "leaves holes in a band", "r²SCAN in the perfect crystal": "4 S at 2.26–2.29 Å from the defect's middle, 1.0 μB"}, "−2": {"r²SCAN at the core": "3 S at 2.07–2.10 Å from the defect's middle, 0.0 μB", "r²SCAN in the perfect crystal": "4 S at 2.25 Å from the defect's middle, 0.0 μB", "binding_eV": {"r²SCAN": 2.08, "HSE06": 2.2}}}, "charge_levels": {"about": "Transitions between the charges that count, in eV above the perfect crystal's valence edge, so with no shallow, hydrogen-like ones. HSE06 has only the charges that r²SCAN makes stable, or nearly so, in or near its gap, at the core or in the crystal. The core's are given only within the window in which the clean core stays neutral, as judged by the clean array's bands and by opening or forming a bond to trap two carriers, with like trials of one.", "r²SCAN": {"crystal's_gap": 2.71, "in_the_perfect_crystal": {"+2/0": 0.05, "0/−1": 0.23, "−1/−2": 0.63}, "window": [0.99, 1.88], "at_the_core": "none found", "binding_eV_with_the_Fermi_level_at_the_window's_ends": [2.08, 2.08]}, "HSE06": {"crystal's_gap": 3.38, "in_the_perfect_crystal": {"+2/0": 0.6, "0/−2": 0.95}, "window": [1.05, 2.42], "at_the_core": "none found", "binding_eV_with_the_Fermi_level_at_the_window's_ends": [2.2, 2.2]}}, "by_place": {"about": "r²SCAN's binding at each unlike place that it relaxed, with the charge −2 there and in the perfect crystal.", "columns": ["x from the core's middle (Å)", "y", "the clean site's volume (% over the crystal's)", "nearest atoms", "binding (eV)"], "rows": [[0.0, 0.1, 14.1, "3 S at 2.07–2.10 Å from the defect's middle", 2.08], [-3.0, 0.0, -0.9, "3 S at 2.10–2.32 Å from the defect's middle", 1.58], [3.1, -0.1, -0.9, "3 S at 2.13–2.30 Å from the defect's middle", 1.54], [-9.3, -9.4, 0.0, "4 S at 2.25–2.26 Å from the defect's middle", 0.02, "between the dislocations"]]}, "structures_in_r²SCAN": {"about": "Of the main states. Atoms are given in Å from the middle of the defect, with z along the line, and at the core y normal to {111}. The crystal's nearest neighbours are 2.33 Å apart.", "clean_core": {"period_ang": 3.81, "in_7.62_ang_of_line": {"rings_of_3_4_5_or_7_atoms": {}, "atoms_without_their_four_usual_neighbours": {"Zn bonded to 3 S": 2}}, "shortest_and_longest_bonds_ang": {"Zn–S": [2.24, 2.41]}, "least_and_greatest_bond_angle_deg": [95, 126]}, "at_the_core": {"ang_from_the_core's_middle": 0.1, "side": "level with its middle", "clean_site's_Voronoi_volume_percent_over_the_crystal's": 14.1, "clean_site's_neighbours": {"S": 3}, "electron's_potential_energy_at_the_clean_site_over_the_far_atoms'_eV": -1.12, "nearest_atoms": "3 S at 2.07–2.10 Å from the defect's middle", "ang_off_its_site": 0.0, "host_atoms_that_moved_over_0.3_bonds": 0, "moment_added_to_the_cell_muB": 0.0, "charge_correction_eV": 0.36, "atoms": ["S -1.75 -0.93 0.61", "S 0.00 2.07 0.02", "S 1.77 -0.96 -0.60", "Zn -2.93 -0.20 -1.23", "Zn 2.94 -0.23 1.25", "Zn 2.08 2.92 -0.20", "Zn -1.07 2.98 -1.74", "Zn -1.08 2.96 1.81", "Zn -0.05 -0.02 3.63", "Zn 0.05 -0.01 -3.63", "Zn -1.69 -3.21 0.76", "Zn 1.75 -3.24 -0.79", "Zn -3.09 -0.24 2.29", "Zn 3.10 -0.25 -2.30", "S -1.92 -1.00 -3.25", "S 1.92 -1.02 3.27", "S 3.22 2.09 1.66", "S -3.23 2.10 -1.64"]}, "in_the_perfect_crystal": {"nearest_atoms": "4 S at 2.25 Å from the defect's middle", "ang_off_its_site": 0.0, "host_atoms_that_moved_over_0.3_bonds": 0, "moment_added_to_the_cell_muB": 0.0, "charge_correction_eV": 0.37, "atoms": ["S 1.06 -0.75 -1.83", "S 1.06 -0.75 1.83", "S -2.12 -0.75 0.00", "S 0.00 2.25 0.00", "Zn 2.10 3.07 0.00", "Zn -2.19 -3.00 0.00", "Zn 1.10 -3.00 1.90", "Zn 3.20 -0.03 -1.90", "Zn -1.05 3.07 -1.82", "Zn -3.24 -0.03 -1.82", "Zn 3.20 -0.03 1.90", "Zn 1.10 -3.00 -1.90", "Zn -3.24 -0.03 1.82", "Zn -1.05 3.07 1.82", "Zn 0.05 -0.03 3.72", "Zn 0.05 -0.04 -3.72"]}}, "run_times": ["r²SCAN relaxation of the host alone in the dipole's cell, with a search for lower electronic states, in our DFT code (576 atoms): 43 s on one H100.", "a search of a defect's sites and shapes, with the learned potential PET-MAD, 2 runs (576 atoms): 282 to 336 s each on 16 vCPUs (AMD EPYC 9755).", "r²SCAN relaxation of the defect in the dipole's cell, with a search for lower electronic states, in our DFT code, 9 runs (575 atoms): 39 to 402 s each on one H100.", "relaxations with a learned potential, and not DFT, 15 runs (575 atoms): 4 to 13 s each on one shared H100.", "HSE06 single point of the defect in the dipole's cell, with a search for lower electronic states, in our DFT code (575 atoms): 92 s on one H100.", "HSE06 single point of the host alone in the dipole's cell, with a search for lower electronic states, in our DFT code (576 atoms): 93 s on one H100.", "r²SCAN relaxation of carriers that the clean core traps, in the dipole's cell, with a search for lower electronic states, in our DFT code, 6 runs (576 atoms): 62 to 359 s each on one H100.", "HSE06 single point of carriers that the clean core traps, in the dipole's cell, with a search for lower electronic states, in our DFT code, 3 runs (576 atoms): 88 to 90 s each on one H100.", "r²SCAN relaxation of the host after the guest has left, in the dipole's cell, with a search for lower electronic states, in our DFT code, 2 runs (576 atoms): 47 to 63 s each on one H100.", "dielectric-dependent r²SCAN hybrid single point of the defect in the dipole's cell, with a search for lower electronic states, in our DFT code (575 atoms): 145 s on one H100.", "dielectric-dependent r²SCAN hybrid single point of the host alone in the dipole's cell, with a search for lower electronic states, in our DFT code (576 atoms): 127 s on one H100.", "r²SCAN relaxation of the host alone in the perfect supercell, with a search for lower electronic states, in our DFT code (576 atoms): 36 s on one H100.", "r²SCAN relaxation of the defect in the perfect supercell, with a search for lower electronic states, in our DFT code, 13 runs (575 atoms): 37 to 611 s each on one H100.", "HSE06 single point of the defect in the perfect supercell, with a search for lower electronic states, in our DFT code, 6 runs (575 atoms): 90 to 259 s each on one H100.", "HSE06 single point of the host alone in the perfect supercell, with a search for lower electronic states, in our DFT code (576 atoms): 92 s on one H100.", "dielectric-dependent r²SCAN hybrid single point of the defect in the perfect supercell, with a search for lower electronic states, in our DFT code (575 atoms): 126 s on one H100.", "dielectric-dependent r²SCAN hybrid single point of the host alone in the perfect supercell, with a search for lower electronic states, in our DFT code (576 atoms): 130 s on one H100."]}